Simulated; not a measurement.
{"formula": "SrFe2As2", "space_group": "I4/mmm", "property": "the phonon spectrum, its stability, and the vibrational entropy and zero-point energy", "method": {"name": "harmonic phonons, starting from the crystal as relaxed in r²SCAN", "program": "dft", "settings": {"functional": "r2SCAN"}, "run_in": "r²SCAN", "by_quantity": ["standard entropy: r²SCAN, harmonic, at 298 K", "heat capacity: r²SCAN, harmonic, at constant volume, at 298 K", "highest phonon at Γ without LO–TO splitting: r²SCAN, harmonic"], "in_general": "Force constants come from frozen waves, after relaxing the crystal again if the functional is another, and the LO–TO splitting from Born charges. Anharmonicity is left out, so a structure that heat keeps stable can have imaginary modes. Soft modes depend strongly on the cell, and therefore on the functional. Nine in ten simple crystals' entropies lie within 6% of measured ones (76 tests; CRC Handbook; Robie and Hemingway, 1995). The DFT code gives the forces and Born charges. Our own scripts find the force constants and frequencies at the calculated wavevectors. phonopy interpolates between them, and the scripts sum over its modes."}, "values": {"has_no_imaginary_phonon_by_r²SCAN": true, "lowest_optical_phonon_at_Γ_(negative_if_imaginary)_by_r²SCAN_in_cm⁻¹": 85, "highest_phonon_at_Γ_without_the_LO_shift_by_r²SCAN_in_cm⁻¹": 270, "lowest_phonon_among_the_waves_that_double_the_cell_(negative_if_imaginary)_by_r²SCAN_in_cm⁻¹": 39, "most_imaginary_phonon_(negative_or_0_if_there_is_none)_by_r²SCAN_in_cm⁻¹": 0, "top_of_the_phonon_spectrum_by_r²SCAN_in_cm⁻¹": 272, "mean_phonon_frequency_by_r²SCAN_in_cm⁻¹": 159, "ratio_of_the_lowest_phonon_gap's_upper_edge_to_its_lower_(1_if_there_is_no_gap)_by_r²SCAN": 1, "zero-point_energy_by_r²SCAN_in_meV_per_atom": 29.5, "vibrational_entropy_at_298_K_by_r²SCAN_in_J/(K·mol_of_atoms)": 35.2, "harmonic_heat_capacity_at_298_K_by_r²SCAN_in_J/(K·mol_of_atoms)": 23.6}, "structure": {"cell": {"a": 3.973, "c": 12.663}, "sites": [["Sr", "2a", 0, 0, 0], ["Fe", "4d", 0, 0.5, 0.25], ["As", "4e", 0, 0, 0.3611]], "relaxed_in": "r²SCAN", "starting_structure": "a measured one from the Crystallography Open Database"}, "notes_on_the_results": {"notes": ["Harmonic phonons with r²SCAN, by frozen waves at 5 distinct wavevectors, interpolated by phonopy from a superlattice that is at least 7 Å across. With its moments it has less symmetry than is printed, which can split modes. The electrons are smeared by 0.15 eV, which weakens any anomaly that comes from the Fermi surface.", "Stability: no mode is imaginary at the wavevectors that were calculated, and the interpolation finds none between them, though it can miss a weak instability to a uniform strain.", "At Γ the optical modes are at 85, 88, 101, 102, 126, 192, 203, 224, 244, 247, 252 and 270 cm⁻¹. The whole spectrum's top is 272 cm⁻¹.", "On the zone's boundary, where a wave doubles the cell, the lowest mode at each point is 39 cm⁻¹ at q = (0, 0, 1), 75 cm⁻¹ at q = (1/2, 0, 1/2) and 77 cm⁻¹ at q = (1/2, 1/2, 0). The softest has 56% of its kinetic energy on As and 44% on Fe, and moves the atoms mostly perpendicular to c. Here q is in the reciprocal axes of the conventional cell.", "The spectrum has no gap wider than 6 cm⁻¹.", "The mean frequency is 159 cm⁻¹. By element it is 96 for Sr, 188 for Fe and 161 for As. At 298 K the root-mean-square displacement along one axis, averaged over all directions, is 0.108 Å for Sr, 0.094 Å for Fe and 0.093 Å for As. On a superlattice under 10 Å across they may be off by 5% or more, since it has few of the long waves on which they rest.", "The zero-point energy is 29.5 meV per atom, and the vibrational free energy, with it, is −27 meV per atom at 298 K, −167 at 600 K and −411 at 1000 K. At 298 K the entropy is 35.2 and the heat capacity at constant volume 23.6 J/(K·mol of atoms), which is 94% of 3R. These leave out anharmonicity, thermal expansion, the electrons' part and the spins' part.", "Dispersion: every mode's frequency in cm⁻¹ along three lines from Γ, in the reciprocal axes of the conventional cell, up to the wave that doubles the primitive cell. A point with * is interpolated. On a superlattice under 10 Å across, a low mode with * can be off by half or more, as one was in HfVGe. The moments make some equivalent directions unlike. Each line is only one of those, and its indices don't say how it lies beside the spins' layers.", "Along (ζ, 0, 0), ζ = 0: 0 (×3), 85, 88, 101, 102, 126, 192, 203, 224, 244, 247, 252, 270; ζ = 1/4*: 44, 51, 85, 91, 91, 95, 107, 135, 180, 202, 234, 242, 247, 251, 262; ζ = 1/2*: 74, 77, 87, 89, 89, 96, 132, 152, 161, 221, 224, 241, 245, 252, 255; ζ = 3/4*: 61, 63, 68, 77, 98, 109, 119, 140, 166, 196, 231, 241, 250, 254, 265; ζ = 1: 39, 47, 60, 76, 88, 89, 101, 136, 176, 200, 222, 241, 247, 261, 271.", "Along (ζ, ζ, 0), ζ = 0: as above; ζ = 1/8*: 22, 37, 58, 89, 92, 99, 105, 132, 190, 195, 230, 244, 249, 251, 264; ζ = 1/4*: 45, 71, 90, 98, 99, 108, 114, 145, 180, 186, 240, 240, 246, 246, 260; ζ = 3/8*: 67, 84, 96, 101, 110, 123, 132, 165, 166, 188, 221, 233, 246, 247, 269; ζ = 1/2: 80, 81, 96, 106, 115, 127, 136, 158, 182, 191, 203, 231, 247, 249, 272.", "Along (0, 0, ζ), ζ = 0: as above; ζ = 1/4*: 13, 15, 27, 80, 90, 98, 104, 129, 189, 203, 223, 243, 247, 254, 270; ζ = 1/2*: 25, 29, 53, 72, 90, 91, 107, 132, 183, 202, 223, 242, 247, 257, 271; ζ = 3/4*: 35, 41, 64, 75, 81, 90, 106, 135, 178, 201, 222, 241, 247, 260, 271; ζ = 1: 39, 47, 60, 76, 88, 89, 101, 136, 176, 200, 222, 241, 247, 261, 271."]}, "run_times": {"this_calculation": ["r²SCAN single point, 25 runs (spin-polarised): from 13 s (10 atoms, 512 k-points) to 4.0 min (20 atoms, 256 k-points) on 16 vCPUs, summing to 43 min.", "phonopy, phonon spectrum and thermal properties from given force constants (5 atoms): 2 s on 4 vCPUs (AMD EPYC).", "phonopy, phonon dispersion from given force constants (5 atoms): 1 s on 4 vCPUs (AMD EPYC).", "Together these used 11 vCPU-hours."]}}